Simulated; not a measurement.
{"formula": "GdCu", "space_group": "Pm-3m", "property": "orbital make-up of the electronic states", "method": {"name": "r²SCAN, with Löwdin's projections of the states", "program": "our DFT code", "known_error": "In our tests on 61 crystals, our DFT code and VASP agreed within 0.05 eV on a centre and 1 point on a share nine times in ten, but another choice of orbitals often changes a share by 10 to 60% of itself, and typically moves a centre by 0.1 eV, or by 0.3 for an early metal's d and 0.7 for a metal's p."}, "notes": ["Our DFT code projects the states on free atoms' orbitals, made orthogonal by Löwdin's method, and our own script averages over energy, so counts and shares are approximate.", "A shell's centre is the mean energy of the middle 80% of its filled states, over all its element's atoms, and its marks are the means around their 10% and 90% points. Its count includes its share of the bonds, so a formally empty shell has one too.", "r²SCAN puts Gd's filled 4f states about 3 eV too high, and its empty ones too low.", "Energies are from the Fermi level, and states are counted down to −12 eV, or −17 for Gd 5d. A shell may have gaps between its marks, so its centre is a mean and needn't be a level. Weight in a distant band can pull a mark far out, and the centre too.", "Densities of states are of both spins, and are converged to about 5%, except beside narrow peaks and in dips. Those at the Fermi level are averaged over about 0.1 eV, so beside a steep edge they take in its tail.", "The rest of the states lies in shells that aren't named, such as most elements' outer s, or in no orbital, as between the atoms. Most metals' empty p shells aren't projected on, so their neighbours' counts and shares take in part of that weight.", "The d shell of Gd is wide enough to take in part of the neighbours' states, so its weight in the filled states and at the Fermi level can be too high.", "These states are calculated without spin–orbit coupling, which would split Gd 4f.", "The remaining notes are on the crystal's structure and ground state.", "A real form can lie above another if it is made at high pressure or temperature. DFT can also misrank two forms, as r²SCAN puts rutile above anatase, and hcp Co above bcc.", "r²SCAN can choose the wrong magnetic order in a metal."], "caution": "The crystal's structure or ground state is in some doubt; see the notes after the results.", "values": {"filled_shells": {"Gd 5d": {"electrons_per_atom": 2.3, "centre_eV": -2.02, "lower_mark_eV": -4.0, "upper_mark_eV": -0.3}, "Gd 4f": {"electrons_per_atom": 7.0, "centre_eV": -5.46, "lower_mark_eV": -5.5, "upper_mark_eV": -5.4}, "Cu 3d": {"electrons_per_atom": 9.7, "centre_eV": -3.1, "lower_mark_eV": -3.5, "upper_mark_eV": -2.6}}, "states_at_the_fermi_level_per_eV_per_atom": 0.51, "mean_states_per_eV_per_atom_in_ranges_from_the_fermi_level": {"−1.5 to 0 eV": 0.6, "−0.3 to 0 eV": 0.6, "0 to 0.3 eV": 0.48, "0 to 1.5 eV": 0.98}, "shares_at_the_fermi_level_percent": {"Gd 5d": 62, "Cu 3d": 9, "Gd 4f": 4, "the rest": 25}, "states_at_the_fermi_level_per_eV_per_atom_of_its_element": {"Gd 5d": 0.64, "Gd 4f": 0.038, "Cu 3d": 0.091}}, "structure": {"cell": {"a": 3.49}, "sites": [["Gd", "1a", 0, 0, 0], ["Cu", "1b", 0.5, 0.5, 0.5]], "relaxed_in": "r²SCAN", "starting_structure": "a measured one from the Crystallography Open Database"}, "ground_state": {"method": "r²SCAN", "program": "our DFT code", "energy_above_hull_meV_per_atom": 22, "magnetic_order": "antiferromagnetic"}, "notes_on_the_results": {"notes": ["Within 1.5 eV of the Fermi level the density of states, per eV and atom and averaged over about 0.1 eV, is highest (4.48) at the upper end of that range. Within 1.5 eV of the Fermi level it is lowest (0.28) at the lower end of that range.", "The remaining notes are on the crystal's structure and ground state.", "The crystal lies 22 meV per atom above another structure of this formula, one from our own calculations in space group Cmcm.", "In its magnetic order, a distortion strains the crystal by up to 0.3%, which is averaged out in the structure that is given."]}, "run_times": {"this_property": ["Our DFT code, r²SCAN single point with density of states (4 atoms, 490 k-points, 3,211-point k-mesh for the density of states, spin-polarised): 34 s on 4 vCPUs (AMD EPYC)."]}}